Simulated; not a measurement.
{"material": "SrTiO₃/Sr₀.₅Pb₀.₅TiO₃ on KTaO₃(001)", "family": "junctions of perovskite oxides", "design": {"substrate": "KTaO3", "face": "001", "first": "SrTiO3", "second": "Sr0.5Pb0.5TiO3"}, "junction": "SrTiO₃/Sr₀.₅Pb₀.₅TiO₃ on KTaO₃(001)", "structure": "perovskite", "substrate": "KTaO₃", "face": "(001)", "method": {"program": "dft", "version": "0.2.0 for most permittivities and relaxations of superlattices", "settings": "PAW at 520 eV. Each layer is relaxed in r²SCAN as a strained bulk crystal. Its band edges are those of a dielectric-dependent hybrid, which is PBE0 with its share of exact exchange set once to the inverse of the layer's electronic permittivity in r²SCAN. r²SCAN adds the shifts from a finer k-mesh and from spin–orbit coupling. The potentials at the atoms of an r²SCAN superlattice line up the two layers, whose middles are held while the interfaces relax, and the barriers are the mean of its two interfaces'."}, "check_against_measurements": {"summary": "The barrier for holes was compared with five measured junctions (Schafranek et al., 2011; Treske et al., 2015; Baniecki et al., 2017; Kim et al., 2019; Hoffmann et al., 2026), which are too few for a verdict. Two of the five are photoemission values that their authors think 0.3 and 0.4 eV too small, and two more junctions were left out since laboratories disagree. Its mean error was 0.58 eV in a value, more than the measured values' mean size of 0.34 eV, and 0.43 eV in a change between two junctions, which beats predicting no change (0.73 eV) only through one of the five. Two barriers calculated as 1.1 eV were measured as 0.16 and 0.30 eV, and one calculated as −0.54 eV as 0.15 eV. HSE06, which hadn't been chosen beforehand, did better on the same five, with 0.37 eV in a value and 0.16 eV in a change. The barrier for electrons did worse than predicting no change, with a mean error of 1.2 eV on six junctions, whose values were derived from valence offsets and gaps, or from tunnelling fits that their authors call underestimates (Kim et al., 2017 and 2019; Cho et al., 2021). Alloys and the gaps are unchecked.", "properties": {"barrier for holes": {"bar": "missed, with too few cases, an error in a change of 0.43 eV, against a bar of 0.35 and 0.73 for predicting no change, and an error in a value of 0.58 eV, against a bar of 0.17", "least_change_taken_as_resolved": "0.75 eV"}}, "failed": {"barrier for electrons": "an error in a change of 0.83 eV, against a bar of 0.13 and 0.27 for predicting no change"}}, "warnings": "An alloy is one small ordered cell, the interfaces are undoped, and the atoms don't vibrate. Whether a layer could be grown, or would relax its strain, separate or take another structure, is untested. Each bulk layer keeps a centre of inversion, so a ferroelectric is calculated unpolarised. The superlattice's free planes can polarise. In five junctions with a titanate, barring their moves in the plane changed the r²SCAN line-up by up to 0.05 eV. Relaxed in the DFT code's r²SCAN, eleven alloys' lattice constants lay from 0.1% below to 0.8% above the interpolated ones, so an alloy's strains can be out by that much. Two B cations in equal amounts are in rock-salt order, whose gap may be far from a random alloy's. The layers share an AO plane at one interface and a BO₂ plane at the other, and the barriers are the mean of the two. Those planes leave no charge even where the cations' valences differ, so any electron gas is left out.", "definitions": "The barrier for electrons is the second layer's conduction edge less the first's, and that for holes is the first's valence edge less the second's. Of the four methods, the last is the result, and the only one that the check against measurements speaks of. The substrate only sets the lattice in the plane. Strain is positive under tension, against a lattice that in an alloy is interpolated linearly between calculated ones.", "barriers_from_the_first_layer_into_the_second_eV": {"r²SCAN": {"electrons": -0.006, "holes": -0.358}, "HSE06": {"electrons": 0.011, "holes": -0.633}, "dielectric-dependent hybrid": {"electrons": -0.069, "holes": -0.66}, "that hybrid with spin–orbit coupling": {"electrons": -0.085, "holes": -0.669}}, "calculated_alignment": "between straddling and staggered, as one barrier is under 0.1 eV", "layers": [{"material": "SrTiO₃", "is_an_ordered_model_of_an_alloy": false, "strains_along_the_cell_vectors_in_the_plane_percent": [2.15, 2.15], "principal_strains_in_the_plane_percent": [2.15, 2.15], "strain_along_the_growth_percent": -1.34, "mean_bonds_A": {"Ti–O": 1.976}, "mean_B_O_B_angles_degrees": {"in the plane": 174.3, "across the plane": 171.3}, "electronic_permittivity_r2scan": 5.69, "share_of_exact_exchange": 0.176, "orbitals_of_the_edges_r2scan": {"valence": {"O 2p": 0.998}, "conduction": {"O 2p": 0.008, "Ti 3d": 0.992}}, "gap_eV": {"r²SCAN": 2.226, "HSE06": 3.309, "dielectric-dependent hybrid": 3.376, "that hybrid with spin–orbit coupling": 3.371}, "structure_before_relaxing_A": {"symbols": ["O", "O", "O", "O", "O", "O", "O", "O", "O", "O", "O", "O", "Ti", "Ti", "Ti", "Ti", "Sr", "Sr", "Sr", "Sr"], "cell": [[5.643, 0.0, 0.0], [0.0, 5.643, 0.0], [0.0, 0.0, 7.712735]], "positions": [[1.269675, 1.551825, -0.192821], [4.091175, 1.269675, 0.192821], [1.551825, 4.373325, -0.192821], [4.373325, 4.091175, 0.192821], [0.282146, 0.0, 1.928184], [2.539354, 2.8215, 1.928184], [1.269675, 1.551825, 4.049189], [4.091175, 1.269675, 3.663546], [1.551825, 4.373325, 4.049189], [4.373325, 4.091175, 3.663546], [-0.282146, 0.0, 5.784551], [3.103646, 2.8215, 5.784551], [0.0, 0.0, 0.0], [2.8215, 2.8215, 0.0], [0.0, 0.0, 3.856367], [2.8215, 2.8215, 3.856367], [2.8215, 0.0, 1.928184], [0.0, 2.8215, 1.928184], [2.8215, 0.0, 5.784551], [0.0, 2.8215, 5.784551]]}, "structure_after_relaxing_A": {"symbols": ["O", "O", "O", "O", "O", "O", "O", "O", "O", "O", "O", "O", "Ti", "Ti", "Ti", "Ti", "Sr", "Sr", "Sr", "Sr"], "cell": [[5.643, 0.0, 0.0], [0.0, 5.643, 0.0], [0.0, 0.0, 7.70737]], "positions": [[1.410666, 1.41084, 7.608095], [4.232166, 1.41066, 0.099275], [1.410834, 4.23234, 7.608095], [4.232334, 4.23216, 0.099275], [0.146539, 3e-05, 1.926843], [2.674961, 2.82153, 1.926843], [1.410666, 1.41084, 3.95296], [4.232166, 1.41066, 3.75441], [1.410834, 4.23234, 3.95296], [4.232334, 4.23216, 3.75441], [5.496461, -3e-05, 5.780528], [2.968039, 2.82147, 5.780528], [0.0, 0.0, 0.0], [2.8215, 2.8215, 0.0], [0.0, -0.0, 3.853685], [2.8215, 2.8215, 3.853685], [2.817383, -4.8e-05, 1.926843], [0.004117, 2.821452, 1.926843], [2.825617, 4.8e-05, 5.780528], [-0.004117, 2.821548, 5.780528]]}}, {"material": "Sr₀.₅Pb₀.₅TiO₃", "is_an_ordered_model_of_an_alloy": true, "strains_along_the_cell_vectors_in_the_plane_percent": [1.79, 1.79], "principal_strains_in_the_plane_percent": [1.79, 1.79], "strain_along_the_growth_percent": -1.26, "mean_bonds_A": {"Ti–O": 1.979}, "mean_B_O_B_angles_degrees": {"in the plane": 173.8, "across the plane": 171.5}, "electronic_permittivity_r2scan": 6.56, "share_of_exact_exchange": 0.152, "orbitals_of_the_edges_r2scan": {"valence": {"O 2p": 0.749, "Pb 6s": 0.248}, "conduction": {"O 2p": 0.006, "Ti 3d": 0.993}}, "gap_eV": {"r²SCAN": 1.862, "HSE06": 2.687, "dielectric-dependent hybrid": 2.646, "that hybrid with spin–orbit coupling": 2.618}, "structure_before_relaxing_A": {"symbols": ["O", "O", "O", "O", "O", "O", "O", "O", "O", "O", "O", "O", "Ti", "Ti", "Ti", "Ti", "Sr", "Pb", "Sr", "Pb"], "cell": [[5.643, 0.0, 0.0], [0.0, 5.643, 0.0], [0.0, 0.0, 7.757182]], "positions": [[1.269675, 1.551825, -0.193939], [4.091175, 1.269675, 0.193939], [1.551825, 4.373325, -0.193939], [4.373325, 4.091175, 0.193939], [0.282136, 0.0, 1.939295], [2.539364, 2.8215, 1.939295], [1.269675, 1.551825, 4.07253], [4.091175, 1.269675, 3.684651], [1.551825, 4.373325, 4.07253], [4.373325, 4.091175, 3.684651], [-0.282136, 0.0, 5.817886], [3.103636, 2.8215, 5.817886], [0.0, 0.0, 0.0], [2.8215, 2.8215, 0.0], [0.0, 0.0, 3.878591], [2.8215, 2.8215, 3.878591], [2.8215, 0.0, 1.939295], [0.0, 2.8215, 1.939295], [2.8215, 0.0, 5.817886], [0.0, 2.8215, 5.817886]]}, "structure_after_relaxing_A": {"symbols": ["O", "O", "O", "O", "O", "O", "O", "O", "O", "O", "O", "O", "Ti", "Ti", "Ti", "Ti", "Sr", "Pb", "Sr", "Pb"], "cell": [[5.643, 0.0, 0.0], [0.0, 5.643, 0.0], [0.0, 0.0, 7.741387]], "positions": [[1.424603, 1.39687, 7.629526], [4.214669, 1.393126, 0.099387], [1.428331, 4.249874, 7.642], [4.218397, 4.24613, 0.111861], [0.151615, 0.008432, 1.935347], [2.684405, 2.812428, 1.935347], [1.424603, 1.39687, 3.982554], [4.214669, 1.393126, 3.771306], [1.428331, 4.249874, 3.97008], [4.218397, 4.24613, 3.758833], [5.491385, -0.008432, 5.80604], [2.958595, 2.830572, 5.80604], [0.0, 0.0, -0.0], [2.8215, 2.8215, 0.0], [0.0, 0.0, 3.870693], [2.8215, 2.8215, 3.870693], [2.808075, 0.000904, 1.935347], [-0.037243, 2.822831, 1.935347], [2.834925, -0.000904, 5.80604], [0.037243, 2.820169, 5.80604]]}}], "superlattice": {"thicknesses_A": {"Sr₀.₅Pb₀.₅TiO₃": 21.3, "SrTiO₃": 25.0}, "atoms_held": [1, 3, 6, 8, 11, 14, 17, 20, 23, 26, 29, 31, 34, 36, 39, 42, 45, 48, 51, 53, 56, 59, 63, 66, 70, 73, 76, 79, 82, 85, 89, 92, 95, 98, 102, 105, 108, 111, 115, 118], "structure_before_relaxing_A": {"symbols": ["O", "O", "O", "O", "O", "O", "O", "O", "O", "O", "O", "O", "O", "O", "O", "O", "O", "O", "O", "O", "O", "O", "O", "O", "O", "O", "O", "O", "O", "O", "O", "O", "O", "Ti", "Ti", "Ti", "Ti", "Ti", "Ti", "Ti", "Ti", "Ti", "Ti", "Ti", "Sr", "Sr", "Sr", "Pb", "Pb", "Pb", "Sr", "Sr", "Pb", "Pb", "Pb", "O", "O", "O", "O", "O", "O", "O", "O", "O", "O", "O", "O", "O", "O", "O", "O", "O", "O", "O", "O", "O", "O", "O", "O", "O", "O", "O", "O", "O", "O", "O", "O", "O", "O", "O", "O", "O", "O", "O", "Ti", "Ti", "Ti", "Ti", "Ti", "Ti", "Ti", "Ti", "Ti", "Ti", "Ti", "Ti", "Ti", "Sr", "Sr", "Sr", "Sr", "Sr", "Sr", "Sr", "Sr", "Sr", "Sr", "Sr", "Sr", "Sr"], "cell": [[5.643, 0.0, 0.0], [0.0, 5.643, 0.0], [0.0, 0.0, 46.337767]], "positions": [[1.424603, 1.39687, 46.225906], [1.424603, 1.39687, 7.629526], [1.424603, 1.39687, 15.370913], [4.214669, 1.393126, 7.840774], [4.214669, 1.393126, 15.582161], [1.428331, 4.249874, 46.23838], [1.428331, 4.249874, 7.642], [1.428331, 4.249874, 15.383387], [4.218397, 4.24613, 7.853248], [4.218397, 4.24613, 15.594635], [0.151615, 0.008432, 1.935347], [0.151615, 0.008432, 9.676734], [0.151615, 0.008432, 17.418121], [2.684405, 2.812428, 1.935347], [2.684405, 2.812428, 9.676734], [2.684405, 2.812428, 17.418121], [1.424603, 1.39687, 3.982554], [1.424603, 1.39687, 11.723941], [1.424603, 1.39687, 19.465328], [4.214669, 1.393126, 3.771306], [4.214669, 1.393126, 11.512693], [4.214669, 1.393126, 19.25408], [1.428331, 4.249874, 3.97008], [1.428331, 4.249874, 11.711467], [1.428331, 4.249874, 19.452854], [4.218397, 4.24613, 3.758833], [4.218397, 4.24613, 11.50022], [4.218397, 4.24613, 19.241607], [5.491385, 5.634568, 5.80604], [5.491385, 5.634568, 13.547427], [2.958595, 2.830572, 5.80604], [2.958595, 2.830572, 13.547427], [2.958595, 2.830572, 21.288814], [-0.0, -0.0, 0.0], [-0.0, -0.0, 7.741387], [-0.0, -0.0, 15.482774], [2.8215, 2.8215, 7.741387], [2.8215, 2.8215, 15.482774], [-0.0, -0.0, 3.870693], [-0.0, -0.0, 11.61208], [-0.0, -0.0, 19.353467], [2.8215, 2.8215, 3.870693], [2.8215, 2.8215, 11.61208], [2.8215, 2.8215, 19.353467], [2.808075, 0.000904, 1.935347], [2.808075, 0.000904, 9.676734], [2.808075, 0.000904, 17.418121], [5.605757, 2.822831, 1.935347], [5.605757, 2.822831, 9.676734], [5.605757, 2.822831, 17.418121], [2.834925, 5.642096, 5.80604], [2.834925, 5.642096, 13.547427], [0.037243, 2.820169, 5.80604], [0.037243, 2.820169, 13.547427], [0.037243, 2.820169, 21.288814], [1.410666, 1.41084, 23.116382], [1.410666, 1.41084, 30.823752], [1.410666, 1.41084, 38.531122], [4.232166, 1.41066, 23.314932], [4.232166, 1.41066, 31.022302], [4.232166, 1.41066, 38.729672], [4.232166, 1.41066, 0.099275], [1.410834, 4.23234, 23.116382], [1.410834, 4.23234, 30.823752], [1.410834, 4.23234, 38.531122], [4.232334, 4.23216, 23.314932], [4.232334, 4.23216, 31.022302], [4.232334, 4.23216, 38.729672], [4.232334, 4.23216, 0.099275], [0.146539, 3e-05, 25.1425], [0.146539, 3e-05, 32.84987], [0.146539, 3e-05, 40.55724], [2.674961, 2.82153, 25.1425], [2.674961, 2.82153, 32.84987], [2.674961, 2.82153, 40.55724], [1.410666, 1.41084, 27.168617], [1.410666, 1.41084, 34.875987], [1.410666, 1.41084, 42.583357], [4.232166, 1.41066, 26.970067], [4.232166, 1.41066, 34.677437], [4.232166, 1.41066, 42.384807], [1.410834, 4.23234, 27.168617], [1.410834, 4.23234, 34.875987], [1.410834, 4.23234, 42.583357], [4.232334, 4.23216, 26.970067], [4.232334, 4.23216, 34.677437], [4.232334, 4.23216, 42.384807], [5.496461, 5.64297, 21.288815], [5.496461, 5.64297, 28.996185], [5.496461, 5.64297, 36.703555], [5.496461, 5.64297, 44.410925], [2.968039, 2.82147, 28.996185], [2.968039, 2.82147, 36.703555], [2.968039, 2.82147, 44.410925], [-0.0, -0.0, 23.215657], [-0.0, -0.0, 30.923027], [-0.0, -0.0, 38.630397], [2.8215, 2.8215, 23.215657], [2.8215, 2.8215, 30.923027], [2.8215, 2.8215, 38.630397], [2.8215, 2.8215, -0.0], [-0.0, -0.0, 27.069342], [-0.0, -0.0, 34.776712], [-0.0, -0.0, 42.484082], [2.8215, 2.8215, 27.069342], [2.8215, 2.8215, 34.776712], [2.8215, 2.8215, 42.484082], [2.817383, 5.642952, 25.1425], [2.817383, 5.642952, 32.84987], [2.817383, 5.642952, 40.55724], [0.004117, 2.821452, 25.1425], [0.004117, 2.821452, 32.84987], [0.004117, 2.821452, 40.55724], [2.825617, 4.8e-05, 21.288815], [2.825617, 4.8e-05, 28.996185], [2.825617, 4.8e-05, 36.703555], [2.825617, 4.8e-05, 44.410925], [5.638883, 2.821548, 28.996185], [5.638883, 2.821548, 36.703555], [5.638883, 2.821548, 44.410925]]}, "structure_after_relaxing_A": {"symbols": ["O", "O", "O", "O", "O", "O", "O", "O", "O", "O", "O", "O", "O", "O", "O", "O", "O", "O", "O", "O", "O", "O", "O", "O", "O", "O", "O", "O", "O", "O", "O", "O", "O", "Ti", "Ti", "Ti", "Ti", "Ti", "Ti", "Ti", "Ti", "Ti", "Ti", "Ti", "Sr", "Sr", "Sr", "Pb", "Pb", "Pb", "Sr", "Sr", "Pb", "Pb", "Pb", "O", "O", "O", "O", "O", "O", "O", "O", "O", "O", "O", "O", "O", "O", "O", "O", "O", "O", "O", "O", "O", "O", "O", "O", "O", "O", "O", "O", "O", "O", "O", "O", "O", "O", "O", "O", "O", "O", "O", "Ti", "Ti", "Ti", "Ti", "Ti", "Ti", "Ti", "Ti", "Ti", "Ti", "Ti", "Ti", "Ti", "Sr", "Sr", "Sr", "Sr", "Sr", "Sr", "Sr", "Sr", "Sr", "Sr", "Sr", "Sr", "Sr"], "cell": [[5.643, 0.0, 0.0], [0.0, 5.643, 0.0], [0.0, 0.0, 46.337767]], "positions": [[1.468638, 1.408222, 46.210674], [1.424603, 1.39687, 7.629526], [1.364018, 1.395703, 15.395296], [4.214669, 1.393126, 7.840774], [4.152857, 1.389472, 15.554825], [1.467907, 4.235509, 46.217028], [1.428331, 4.249874, 7.642], [1.373366, 4.257988, 15.406794], [4.218397, 4.24613, 7.853248], [4.16143, 4.243761, 15.565984], [0.175625, 0.006867, 1.933926], [0.151615, 0.008432, 9.676734], [0.054233, 0.009442, 17.419261], [2.831744, 2.816085, 1.9356], [2.684405, 2.812428, 9.676734], [2.63077, 2.81383, 17.425799], [1.487176, 1.394518, 3.972016], [1.424603, 1.39687, 11.723941], [1.365201, 1.391517, 19.428584], [4.271906, 1.384553, 3.780038], [4.214669, 1.393126, 11.512693], [4.15116, 1.38323, 19.298476], [1.485205, 4.249302, 3.963466], [1.428331, 4.249874, 11.711467], [1.373297, 4.263839, 19.419966], [4.268638, 4.263215, 3.769497], [4.218397, 4.24613, 11.50022], [4.15796, 4.248839, 19.290974], [5.516481, 5.636304, 5.811202], [5.491385, 5.634568, 13.547427], [3.020297, 2.83025, 5.805596], [2.958595, 2.830572, 13.547427], [2.788333, 2.826147, 21.292338], [-0.11026, -0.000496, 0.013481], [0.0, 0.0, 7.741387], [0.101735, -0.000845, 15.482099], [2.8215, 2.8215, 7.741387], [2.973288, 2.819894, 15.485609], [-0.113999, -0.001334, 3.855855], [0.0, 0.0, 11.61208], [0.113588, 0.000361, 19.367335], [2.658325, 2.821735, 3.878435], [2.8215, 2.8215, 11.61208], [3.004379, 2.818184, 19.355259], [2.719817, 0.000382, 1.931825], [2.808075, 0.000904, 9.676734], [2.916174, -0.004852, 17.422969], [5.364622, 2.818656, 1.941306], [5.605757, 2.822831, 9.676734], [5.868629, 2.817712, 17.419079], [2.782368, 5.641614, 5.818568], [2.834925, 5.642096, 13.547427], [-0.103315, 2.818736, 5.827635], [0.037243, 2.820169, 13.547427], [0.286364, 2.82032, 21.290653], [1.375337, 1.392274, 23.153188], [1.410666, 1.41084, 30.823752], [1.449204, 1.420877, 38.524977], [4.177915, 1.40585, 23.336189], [4.232166, 1.41066, 31.022302], [4.270155, 1.400312, 38.736482], [4.27231, 1.390522, 0.079684], [1.377285, 4.253963, 23.158465], [1.410834, 4.23234, 30.823752], [1.449291, 4.222077, 38.526633], [4.179531, 4.234479, 23.341581], [4.232334, 4.23216, 31.022302], [4.270248, 4.242993, 38.737877], [4.270942, 4.255224, 0.08669], [0.144641, 0.003915, 25.154733], [0.146539, 3e-05, 32.84987], [0.162855, 0.002285, 40.557928], [2.674002, 2.818255, 25.149663], [2.674961, 2.82153, 32.84987], [2.665318, 2.819254, 40.558433], [1.449277, 1.424247, 27.180159], [1.410666, 1.41084, 34.875987], [1.377598, 1.402531, 42.593926], [4.26882, 1.400916, 26.978155], [4.232166, 1.41066, 34.677437], [4.198026, 1.420854, 42.378152], [1.449782, 4.219454, 27.177397], [1.410834, 4.23234, 34.875987], [1.377603, 4.240308, 42.58978], [4.26961, 4.242201, 26.974863], [4.232334, 4.23216, 34.677437], [4.197952, 4.222223, 42.373786], [5.495714, 5.640051, 21.294436], [5.517977, 5.642085, 29.001721], [5.496461, 5.64297, 36.703555], [5.494475, 5.639008, 44.408907], [2.991604, 2.822824, 29.001849], [2.968039, 2.82147, 36.703555], [2.987179, 2.826263, 44.412931], [0.115582, -0.000549, 23.214237], [0.0, 0.0, 30.923027], [-0.097898, 0.000277, 38.642346], [2.972956, 2.82063, 23.247703], [2.8215, 2.8215, 30.923027], [2.72124, 2.8213, 38.623201], [2.672091, 2.821184, -0.019583], [-0.109376, -0.000267, 27.065044], [0.0, 0.0, 34.776712], [0.099946, -2.8e-05, 42.496345], [2.717904, 2.820808, 27.08751], [2.8215, 2.8215, 34.776712], [2.916671, 2.821909, 42.474891], [2.809158, 5.642709, 25.169377], [2.817383, 5.642952, 32.84987], [2.815343, 5.643329, 40.549979], [0.025853, 2.820305, 25.145788], [0.004117, 2.821452, 32.84987], [0.006126, 2.821421, 40.56669], [2.932747, -0.004299, 21.300126], [2.789439, -0.000392, 29.016383], [2.825617, 4.8e-05, 36.703555], [2.833113, -0.00066, 44.393699], [5.603701, 2.82138, 29.007287], [5.638883, 2.821548, 36.703555], [5.618013, 2.821496, 44.419837]]}}, "run_times": ["r²SCAN relaxation of a strained layer in the DFT code, 4 runs (20 atoms): 23 to 55 s each on 16 vCPUs (AMD EPYC).", "r²SCAN bands and permittivity of a strained layer in the DFT code, 2 runs (20 atoms): 62 to 108 s each on 16 vCPUs (AMD EPYC, Intel Xeon).", "r²SCAN, HSE06, dielectric-dependent hybrid and spin–orbit levels of a strained layer in the DFT code, 2 runs (20 atoms): 100 to 169 s each on 16 vCPUs (AMD EPYC).", "r²SCAN relaxation of the superlattice (120 atoms): 476 s on 16 vCPUs (Intel Xeon)."]}